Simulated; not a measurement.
{"formula": "Ba5AuZn4", "space_group": "P4/mmm", "property": "Mössbauer parameters", "of": {"nucleus": "197Au"}, "method": {"name": "r²SCAN", "program": "dft", "known_error": "Those of linear gold(I) were 11 to 38% too small, and those of square-planar gold(III) up to 1.9 mm/s off, most of all where the measured one is near zero."}, "notes": ["Spin–orbit coupling is left out, which can move the gradients at and beside Au. In our tests it moved some heavy elements' by next to nothing, and Bi's in Bi₂Se₃ by over half.", "The line was fitted to shifts from −1.47 to +2.45 mm/s, so one outside that range may be further off."], "structure": {"cell": {"a": 4.055, "c": 20.406}, "sites": [["Ba", "1a", 0, 0, 0], ["Ba", "2g", 0, 0, 0.2011], ["Ba", "2g", 0, 0, 0.4037], ["Au", "1d", 0.5, 0.5, 0.5], ["Zn", "2h", 0.5, 0.5, 0.1012], ["Zn", "2h", 0.5, 0.5, 0.3001]], "relaxed_in": "r²SCAN", "starting_structure": "a calculated one from the Alexandria database"}, "values": {"sites": {"Au": {"isomer_shift_mm_per_s": null, "quadrupole_splitting_mm_per_s": -0.73, "Vzz_1e21_V_per_m2": -6.85, "asymmetry": 0, "Vzz_axis": "along c"}}}, "ground_state": {"method": "r²SCAN", "program": "dft", "energy_above_hull_meV_per_atom": 38, "magnetic_order": "none"}, "notes_on_the_results": {"notes": ["The parameters are for atoms at rest. Velocities are for the γ ray of 77.3 keV. The splitting has the sign of eQVzz, for the ground level's tabulated quadrupole moment Q of +547 mb (Stone, IAEA, INDC(NDS)-0833, 2021).", "At Au the isomer shift comes out as +7.19 mm/s.", "By Löwdin's projections in the DFT code, Au's d orbitals hold 9.73 electrons, and dxy + dx²−y² − (dxz + dyz)/2 − dz² is 0.00, with z along the axis of Vzz. These counts move charge from anions to cations, so they compare only between sites with like neighbours, and to about 0.03 electron. A positive imbalance makes Vzz more positive, but uneven p orbitals, which aren't counted, often outweigh it.", "The isomer shift is against a source in Pt, from the density at the nucleus by a straight line that is fitted to the measured shifts of 12 sites. It misses those by nearly a fifth of their range, so the shift isn't given as a value."]}, "run_times": {"this_property": ["r²SCAN single point with electric field gradients (10 atoms, 1,176 k-points): 1.9 min on 4 vCPUs (Intel Xeon).", "r²SCAN single point with electric field gradients on a coarser k-mesh as a check (10 atoms, 576 k-points): 65 s on 4 vCPUs (Intel Xeon).", "r²SCAN single point (10 atoms, 288 k-points): 33 s on 4 vCPUs (AMD EPYC).", "Together these used 14 vCPU-minutes."]}}